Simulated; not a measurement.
{"film": "amorphous In–Ga–Zn oxide (In:Ga:Zn = 5:1:3)", "defect": "one added F", "series": "Added F atoms in amorphous In–Ga–Zn oxide (In:Ga:Zn = 5:1:3), from site to site", "method": "Plane-wave PAW DFT in our DFT code, at the one k-point (¼, ¼, ¼) and at the film's own fixed lattice. r²SCAN found the structures, with the middle of a smooth cutoff at 330 eV in the searches and then at 540 eV. HSE06, DD-PBE0 and HISS are single points at those structures, at 510 eV. DD-PBE0 has 1/ε∞ = 0.255 of exact exchange, by the film's calculated ε∞, and HISS is a double range-separated hybrid. An even number of electrons was relaxed without spin, and then tested for a lower magnetic state in r²SCAN, but not in the hybrids. \"HSE06, relaxed\" is no single point, but has each structure converged again in HSE06. At each charge DFT relaxed starting structures about the site. Where a first round of those gave a form of the wanted sort, with an even number of electrons, a learned potential proposed more. The lowest form of that sort was taken, which needn't be the lowest in the cell. Where hops were searched, it then settled, step by step, into any lower minimum that it reaches with its charge kept, either over less than 0.2 eV or, if that minimum is no hop away, by a way no higher than its lowest hop. The film wasn't annealed about it. Only the ion F⁻ was searched, between the film's atoms or in the place of an O that it pushes out. The first starts lay within about 3.5 Å of the chosen O, and were followed wherever they relaxed to. A formation energy has the Fermi level at the same method's conduction edge, counts F from ½F₂ at rest, and has Kumagai and Oba's correction for a charge's images. The edges are from a 2×2×2 mesh through Γ. Electrons that spread over more than a quarter of the atoms are the band's, and give no value. Atoms' charges and spins, lengths and harmonic wavenumbers are r²SCAN's, the last with all but the defect's own atoms held. A free energy adds the ideal gases, those atoms' modes and an O₂'s spin states, less the chosen O's three modes for each O of the film that those atoms include or replace, and no other change in the film's vibrations or edges. To see whether the glass itself had relaxed, each of r²SCAN's forms was undone and relaxed, which can miss a gain. A form one hop away wasn't, and may include one. It's the end of a hop that was recorded, and others may end lower. In, Ga and Zn count as bonded to O, F or N within 2.65, 2.35 and 2.5 Å, and to Cl within 0.35 more. Two anions are bonded within 2.1 Å, or 2.3 with Cl. A metal's count of O leaves out an added O₂. Its bond to O is broken or made if it passes that length by 0.15 Å on both sides. Coordinates are in Å from the middle of the defect's anions, or from the O that has most of a lone hole, as are a form's distances to the chosen site and to other forms. The film's change leaves out any atom that is added or taken out, with its bonds.", "film's_making": "The film is modelled by 6 cubic, periodic and stoichiometric cells of 168 atoms, with no surface and no hydrogen of their own. A learned potential cooled each from a melt, at 10 K/ps from 1,900 to 700 K, at no pressure. 2 more of this film's cells were dropped for beginning to crystallise. r²SCAN relaxed the cells to zero pressure, though a cube keeps a shear stress of about 1 GPa, and aged them: it put a vacancy (neutral, and +2) or a proton at each O, or a hydride beside each metal atom, relaxed, undid that and relaxed again, and kept any form that was over 0.04 eV lower with no O–O or metal–metal bond. A wider search can still find lower ones. A sputtered or ALD film isn't made so, and its structure may differ.", "known_errors": "At 30 sites of ten such defects in three compositions, r²SCAN's search was repeated with up to twice the starts and other random shakes. Of their 55 forms, 51 kept their energy within 0.05 eV. The other four differed by 0.3 to 0.5 eV (20 to 35% of r²SCAN's mean gap), two each way, so a search can miss a lower form. In cells four times as large, relaxed again in r²SCAN at the lower cutoff and with no new search, 55 formation energies moved by 0.13 eV, and 39 levels by 0.12 (root mean squares; both about 9% of that gap). Those of charged added O, of two holes and of two trapped electrons moved by up to 0.5. At the same structures, 16 r²SCAN levels differed in VASP by 0.04 eV, and 47 formation energies by 0.08 (root mean squares; 3 and 6% of that gap).", "lab_check": "No energy or level of this defect in an amorphous film was compared with a measurement, so those and their trends with composition are unchecked. In crystals, the enthalpies of making ZnF₂ and GaF₃ from their metals' oxides and F₂, with O₂ given off, were compared with measured ones, at 298 K and with r²SCAN's harmonic modes. HSE06's were 2.5% off (0.05 eV for each F; a root mean square), within our bar of 0.2 eV, r²SCAN's and DD-PBE0's 3%, and HISS's 6%. HSE06's gap of amorphous InGaZnO₄ is 21% under measured ones, and DD-PBE0's and HISS's are 8 to 9% over.", "cell": {"atoms": "In40 Ga8 Zn24 O96", "side_Å": 13.02, "film's_density_g/cm³": 6.31}, "site": "cell 4, site 84, an O that was chosen at random, apart from its cell's others", "cell's_gap_eV": {"r²SCAN": 1.19, "HSE06": 2.26, "DD-PBE0": 3.0, "HISS": 3.17, "HSE06, relaxed": 2.32}, "calculated_static_permittivity_in_the_correction": 14.3, "charges": [{"charge": "−1", "starting_structures": "45", "it_is": "a fluoride ion", "its_anions": [{"atom": "F", "its_metals_(and_how_many_O_each_has)": "In at 2.17 Å (5 O), Zn at 2.20 Å (4 O), Zn at 2.23 Å (4 O)", "Bader_charge_e": -0.8}], "from_the_chosen_site_Å": 4.28, "film's_change": {"furthest_move": "O by 0.27 Å"}, "atoms_within_3.5_Å_xyz": "F 0.00 0.00 0.00; In -2.01 0.65 0.50; Zn -0.51 -0.85 -1.96; Zn 0.05 -2.08 0.80; O -2.21 -0.91 -0.98; O 0.53 -2.30 -1.07; O 1.30 -0.87 2.09; O -0.51 2.10 1.46; Zn 0.68 0.92 2.44; O -1.70 2.37 -0.75; O 1.40 2.43 -1.13; Ga -0.02 3.04 -0.13; O -0.10 0.82 -3.03; O -1.83 -2.07 1.53; Zn 2.46 -1.83 -1.20", "its_own_atoms'_wavenumbers_cm⁻¹": [346, 315, 188], "formation_energy_eV": {"r²SCAN": -2.81, "HSE06": -2.72, "DD-PBE0": -3.07, "HISS": -3.35, "HSE06, relaxed": -2.75}, "of_which_the_images'_correction_in_r²SCAN_eV": 0.1, "to_add_for_a_free_energy_eV": {"against": "1 bar of F₂", "100 °C": 0.32, "250 °C": 0.45}}], "note_on_the_runs": "A run of rough relaxations has up to four, with the time of all and the steps of the longest.", "run_times": ["rough r²SCAN relaxations of a search, in our DFT code, 13 runs (168 to 169 atoms): 97 to 1,530 s each on 4 vCPUs (AMD EPYC, Intel Xeon).", "relaxations with a learned potential, and not DFT (169 atoms): 6 s on one shared H100.", "r²SCAN relaxation and single point, in our DFT code (169 atoms): 217 s on 8 vCPUs (AMD EPYC).", "single points in HSE06, DD-PBE0, HISS, with the search for lower states, in our DFT code (169 atoms): 55 s on one H100.", "HSE06 relaxation and single point, in our DFT code (169 atoms): 22 s on one H100.", "r²SCAN force constants by finite differences, in our DFT code, 2 runs (168 to 169 atoms): 183 to 277 s each on 8 vCPUs (AMD EPYC, Intel Xeon).", "the molecule F₂ in each method, with its modes, in our DFT code (2 atoms): 210 s on 8 vCPUs (AMD EPYC 9755).", "rough r²SCAN relaxations of a search, in our DFT code (168 atoms): 12 s on one H200.", "r²SCAN relaxation and single point, in our DFT code (168 atoms): 15 s on one H200.", "single points in HSE06, DD-PBE0, HISS, with the search for lower states, in our DFT code (168 atoms): 44 s on one H200.", "HSE06 relaxation and single point, in our DFT code (168 atoms): 25 s on one H200.", "single points in r²SCAN, HSE06, DD-PBE0, HISS, with the search for lower states, in our DFT code (168 atoms): 146 s on one H200.", "single points in HSE06, with the search for lower states, in our DFT code (168 atoms): 41 s on one H200."]}